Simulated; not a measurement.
{"formula": "SrPt4As6", "space_group": "C2/c", "property": "spin–orbit splittings at the band edges", "method": {"name": "r²SCAN with spin–orbit coupling", "program": "dft", "known_error": "In our tests on 11 semiconductors with no atom heavier than tellurium, r²SCAN's split-off energies were typically 5% under the measured ones (in Carrier and Wei, arXiv:cond-mat/0403409), while its gaps are usually too narrow, and its spin splittings have had only one test against measurement (Sakano et al., arXiv:1205.3005)."}, "notes": ["The bands, and so the gap, were made self-consistent with spin–orbit coupling, with no atom moved.", "The crystal has an inversion, which with time reversal keeps every level twofold, so no band's spins are split.", "Coordinates of k are in the reciprocal axes of the conventional cell."], "caution": "The crystal's structure or ground state is in some doubt; see the notes after the results.", "structure": {"cell": {"a": 8.641, "b": 8.371, "c": 12.042, "beta": 90.9}, "sites": [["Sr", "4e", 0, 0.0941, 0.25], ["Pt", "4a", 0, 0, 0], ["Pt", "4b", 0, 0.5, 0], ["Pt", "8f", 0.2158, 0.2099, 0.7503], ["As", "8f", 0.1157, 0.4809, 0.6918], ["As", "8f", 0.1313, 0.2462, 0.9454], ["As", "8f", 0.2484, 0.3709, 0.4436]], "relaxed_in": "r²SCAN", "starting_structure": "a calculated one from the Materials Project"}, "values": {"r²SCAN_gap_without_the_coupling_eV": 0.27, "r²SCAN_gap_with_the_coupling_eV": 0.32, "valence_top_at": "near k = (0.71, 0, −0.04)", "conduction_bottom_at": "near k = (0.5, 0, 0.02)", "valence_spin_splitting_meV": 0, "valence_spin_splitting_coefficient_α_eV_Å": 0, "conduction_spin_splitting_meV": 0, "conduction_spin_splitting_coefficient_α_eV_Å": 0}, "ground_state": {"method": "r²SCAN", "program": "dft", "energy_above_hull_meV_per_atom": 0, "magnetic_order": "none"}, "notes_on_the_results": {"notes": ["Without the coupling, neither edge is a threefold level that lies clear of the other bands, so no split-off energy is given.", "The remaining notes are on the crystal's structure and ground state.", "The ground state's band edges weren't searched for again with spin–orbit coupling, so its gap with that may be too wide.", "In r²SCAN, a gap as narrow as this crystal's is often half the real one, or less."]}, "run_times": {"this_property": ["r²SCAN+SOC single point with band energies (22 atoms, 48 k-points, with a search for the band edges over many further k-points): 86 s on 16 vCPUs (AMD EPYC)."]}}